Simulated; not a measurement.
{"formula": "YScNi2Si4", "space_group": "Amm2", "property": "orbital make-up of the electronic states", "method": {"name": "r²SCAN, with Löwdin's projections of the states", "program": "our DFT code", "known_error": "In our tests on 61 crystals, our DFT code and VASP agreed within 0.05 eV on a centre and 1 point on a share nine times in ten, but another choice of orbitals often changes a share by 10 to 60% of itself, and typically moves a centre by 0.1 eV, or by 0.3 for an early metal's d and 0.7 for a metal's p."}, "notes": ["Our DFT code projects the states on free atoms' orbitals, made orthogonal by Löwdin's method, and our own script averages over energy, so counts and shares are approximate.", "A shell's centre is the mean energy of the middle 80% of its filled states, over all its element's atoms, and its marks are the means around their 10% and 90% points. Its count includes its share of the bonds, so a formally empty shell has one too.", "Energies are from the Fermi level, and states are counted down to −12 eV, or −17 for Y 4d, Sc 3d and Si 3p. A shell may have gaps between its marks, so its centre is a mean and needn't be a level. Weight in a distant band can pull a mark far out, and the centre too.", "Densities of states are of both spins, and are converged to about 5%, except beside narrow peaks and in dips. Those at the Fermi level are averaged over about 0.1 eV, so beside a steep edge they take in its tail.", "The rest of the states lies in shells that aren't named, such as most elements' outer s, or in no orbital, as between the atoms. Most metals' empty p shells aren't projected on, so their neighbours' counts and shares take in part of that weight.", "The d shells of Y and Sc are wide enough to take in part of the neighbours' states, so their weight in the filled states and at the Fermi level can be too high."], "structure": {"cell": {"a": 3.888, "b": 3.882, "c": 16.385}, "sites": [["Y", "2a", 0, 0, 0], ["Sc", "2b", 0.5, 0, 0.2099], ["Ni", "2a", 0, 0, 0.7803], ["Ni", "2b", 0.5, 0, 0.429], ["Si", "2a", 0, 0, 0.3534], ["Si", "2a", 0, 0, 0.6471], ["Si", "2b", 0.5, 0, 0.5671], ["Si", "2b", 0.5, 0, 0.8525]], "relaxed_in": "r²SCAN", "starting_structure": "a calculated one from the Open Quantum Materials Database"}, "values": {"filled_shells": {"Y 4d": {"electrons_per_atom": 2.3, "centre_eV": -3.05, "lower_mark_eV": -8.4, "upper_mark_eV": -0.5}, "Sc 3d": {"electrons_per_atom": 1.9, "centre_eV": -2.26, "lower_mark_eV": -6.7, "upper_mark_eV": -0.4}, "Ni 3d": {"electrons_per_atom": 8.9, "centre_eV": -2.77, "lower_mark_eV": -4.4, "upper_mark_eV": -1.4}, "Si 3p": {"electrons_per_atom": 3.0, "centre_eV": -4.0, "lower_mark_eV": -8.1, "upper_mark_eV": -1.1}}, "states_at_the_fermi_level_per_eV_per_atom": 0.35, "mean_states_per_eV_per_atom_in_ranges_from_the_fermi_level": {"−1.5 to 0 eV": 0.48, "−0.3 to 0 eV": 0.35, "0 to 0.3 eV": 0.34, "0 to 1.5 eV": 0.29}, "shares_at_the_fermi_level_percent": {"Si 3p": 27, "Sc 3d": 22, "Ni 3d": 21, "Y 4d": 17, "the rest": 12}, "states_at_the_fermi_level_per_eV_per_atom_of_its_element": {"Y 4d": 0.47, "Sc 3d": 0.62, "Ni 3d": 0.3, "Si 3p": 0.18}}, "ground_state": {"method": "r²SCAN", "program": "our DFT code", "energy_above_hull_meV_per_atom": 12, "magnetic_order": "none"}, "notes_on_the_results": {"notes": ["Within 1.5 eV of the Fermi level the density of states, per eV and atom and averaged over about 0.1 eV, is highest (0.64) at −1.25 eV. Within 1.5 eV of the Fermi level it is lowest (0.19) at +0.65 eV."]}, "run_times": {"this_property": ["Our DFT code, r²SCAN single point with density of states (8 atoms, 900 k-points, 17×17×17 k-mesh for the density of states): 47 s on 16 vCPUs (AMD EPYC)."]}}